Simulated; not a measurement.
{"formula": "Li6AuSn", "space_group": "R-3m", "property": "Mössbauer parameters", "of": {"nucleus": "119Sn"}, "method": {"name": "r²SCAN", "program": "dft", "known_error": "In our tests its isomer shifts missed 27 measured ones by 0.12 mm/s on average, and its splittings were typically a quarter off, and too large for tin(II)."}, "notes": ["The parameters are for atoms at rest. Velocities are for the γ ray of 23.87 keV. The splitting has the sign of eQVzz, for the excited level's tabulated quadrupole moment Q of −132 mb (Stone, IAEA, INDC(NDS)-0833, 2021).", "The isomer shift is against CaSnO₃ or SnO₂, from the density at the nucleus by a straight line that is fitted to the measured shifts of 27 sites. How well it ranks similar crystals hasn't been tested.", "Spin–orbit coupling is left out, which can move the gradients at and beside Au and Sn. In our tests it moved some heavy elements' by next to nothing, and Bi's in Bi₂Se₃ by over half."], "structure": {"cell": {"a": 4.577, "c": 22.016}, "sites": [["Li", "6c", 0, 0, 0.1209], ["Li", "6c", 0, 0, 0.2417], ["Li", "6c", 0, 0, 0.3712], ["Au", "3a", 0, 0, 0], ["Sn", "3b", 0, 0, 0.5]], "relaxed_in": "r²SCAN", "starting_structure": "a calculated one from the Alexandria database"}, "values": {"sites": {"Sn": {"isomer_shift_mm_per_s": 1.83, "quadrupole_splitting_mm_per_s": -0.22, "Vzz_1e21_V_per_m2": 2.6, "asymmetry": 0, "Vzz_axis": "along c (towards a neighbouring Li)"}}}, "ground_state": {"method": "r²SCAN", "program": "dft", "energy_above_hull_meV_per_atom": 12, "magnetic_order": "none"}, "notes_on_the_results": {"notes": ["At Sn, a coarser mesh of k-points changes the quadrupole splitting by 0.03 mm/s.", "By Löwdin's projections, Sn's valence shell holds 1.56 s and 4.17 p electrons, of which the p orbital along the axis of Vzz holds 1.36 electrons, and the two across it 1.41 each on average. These counts move charge from anions to cations, so they compare only between sites with like neighbours, and to about 0.03 electron. In our tests an imbalance of under 0.2 electron followed the gradient poorly. In a few test crystals an s electron was worth about +3.6 mm/s of shift, and a p electron −0.4."]}, "run_times": {"this_property": ["r²SCAN single point with electric field gradients (8 atoms, 2,916 k-points): 13 s on 16 vCPUs (Intel Xeon).", "r²SCAN single point with electric field gradients (8 atoms, 1,372 k-points): 14 s on 4 vCPUs (Intel Xeon).", "r²SCAN single point (8 atoms, 864 k-points): 18 s on 4 vCPUs (Intel Xeon).", "Together these used 5.6 vCPU-minutes."]}}